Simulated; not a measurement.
{"material": "amorphous SiO₂/largely crystalline HfO₂ with an oxide layer of 50% Dy and 50% Zr, at 10.9×10¹⁴ cations/cm²", "family": "thinner and thicker dipole layers between amorphous silica and largely crystalline hafnia", "design": {"dopant": "Dy", "codopant": "Zr", "share": 50, "cations": 12}, "added_cations_1e14_per_cm2": {"Dy": 5.44, "Zr": 5.44}, "method": "Learned potentials made this structure. NEP89 quenched the two films, and PET-MAD relaxed them, and then, with every mass set to 25 u, melted the middle of the stack at 5000 K, held it at 3200 K for 4.5 ps, cooled it to 1400 K in 9 ps and then to 100 K, and relaxed it. r²SCAN in our DFT code at 500 eV (PAW, Γ point, dipole correction) then relaxed it for up to 12 steps, towards 0.12 eV/Å. Atoms tagged 0 stayed where the potentials put them, and those tagged 2 moved as one body. The undoped stacks' and crystalline oxides' values were calculated beforehand in our DFT code, with the same PAW files. A threshold shift is the vacuum step of a blank, which is the same stack with a layer of HfO₂, less this stack's. The learned potential is poor for open 4f shells, so it melted Y in place of Dy, and only the DFT relaxation tells the two apart. There Dy is trivalent, with its 4f electrons held in the core, so their levels are left out of the gap. The blank's layer has as many cations as this one. What HSE06 adds to the blank is taken from a blank with eight. No cell was tested for whether bonds still join the silica to the hafnia.", "check_against_measurements": "At this dose the method failed its check. With La, Al and Y, mean shifts from the blank were 0.37 V off, where predicting no shift gives 0.29, though the three came out in the measured order. From the stack with no layer, which wasn't the check's zero, they were 0.20 V off. The measured values were interpolated or scaled from other doses, and the other elements and quantities are unchecked at this one. Measured with Dy alone, in other stacks: about −0.25 V from a 1 nm cap, of which an unknown share reached the interface (Van Elshocht et al., Journal of Vacuum Science and Technology B 27, 209, 2009). No measured shift was compared for Zr.", "limits": "There is no silicon channel, gate metal or fixed charge, and the layer was put at the interface by hand. The potentials have no explicit long-range electrostatics. PET-MAD's energies favour large dipoles more than r²SCAN's do, so it probably exaggerates differences between layers. The slab's free faces can set its gap. The melt's height is fixed by an assumed volume for each oxide, which the added thickness mostly repeats.", "note": "This is one small glass. Its step scatters from glass to glass by 0.6 to 1.2 V, depending on the layer, so only the mean of many is a prediction. A state's shares are as our DFT code divides it among the atoms, and another division would give other shares.", "caution": "Some of these results are doubtful; see the notes after them.", "zero_of_the_shifts": "The blank only adds HfO₂ to HfO₂, which should shift nothing, yet its vacuum step lies 0.41 ± 0.05 V from that of the stack with no layer, for an unknown cause. So the zero of these shifts is unsure by about that much, and those from the blank were mostly more negative than the measured ones. This layer's mean shift is negative from the blank and positive from the stack with no layer, so the calculation doesn't show which way it moves a threshold.", "threshold_shift_of_all_cells_V": {"mean": -0.297, "standard_error": 0.068, "cells": 128, "mean_from_the_stack_with_no_layer": 0.113}, "r2SCAN": {"vacuum_step_hafnia_less_silica_eV": -1.395, "slab_gap_eV": 3.809, "highest_filled_state_shares": {"O": 0.95, "Si": 0.0, "Hf": 0.01, "Dy": 0.02, "Zr": 0.03}, "lowest_empty_state_shares": {"O": 0.39, "Si": 0.0, "Hf": 0.61, "Dy": 0.0, "Zr": 0.0}, "threshold_shift_V": -0.169, "largest_force_left_eV_per_angstrom": 0.11, "dopants": {"Dy": {"effective_coordination_number": 5.5, "oxygen_bond_angstrom": 2.288, "share_of_its_oxygens_on_Si": 0.48, "share_of_its_oxygens_on_Hf": 0.36}, "Zr": {"effective_coordination_number": 5.25, "oxygen_bond_angstrom": 2.075, "share_of_its_oxygens_on_Si": 0.42, "share_of_its_oxygens_on_Hf": 0.31}}, "Si_O_Si_bridges": 39, "oxygens_on_one_Si": 18, "O_O_bonds": 0}, "structure_from_the_learned_potentials": {"cell_angstrom": [10.5, 10.5, 31.0], "elements": "O O O O O O Si O O O O O Si Si O O Si O O Si O O Si Si O O O Si O Si Si O O O O O Si O O O Si O O Si Si Si O Si Si Si Si Si O O Si Si O O O O O Si O O Si O O O O O O O Hf O Hf Hf O Hf Hf Hf O Hf O O O O O O O Hf Hf O Hf Hf O O O O Hf O O O Hf O O O O Hf O O O O O Hf O O O Hf Hf Hf O Hf O O O Hf Hf O O O O O O O O O O Hf Hf O O O Hf O O O O O Dy O O O O O O Dy O Dy Dy O O O O O O Zr Zr Zr Zr Zr O O Zr Dy Dy O O", "tags": "110111010000111101000011111101010110011010100010111110011111100110000001211121212222122121212111212211212112111221112111122221221122122221211122111111111111111111111111111111111", "positions_angstrom": [[0.906, 4.109, 12.944], [9.066, 0.581, 11.908], [5.738, 10.232, 6.528], [7.258, 1.694, 13.476], [6.239, 3.726, 11.422], [4.947, 2.431, 9.598], [6.43, 6.566, 7.756], [7.996, 9.466, 17.606], [1.25, 0.537, 7.641], [0.655, 1.933, 5.521], [3.642, 8.702, 6.966], [6.142, 5.999, 9.278], [3.538, 5.428, 17.619], [5.033, 6.66, 10.279], [10.044, 1.365, 9.338], [9.344, 4.26, 17.431], [0.728, 7.141, 8.157], [2.272, 1.932, 9.626], [9.621, 7.134, 5.61], [8.644, 1.46, 8.495], [10.139, 5.967, 7.914], [3.02, 0.403, 5.848], [6.402, 2.497, 10.309], [6.442, 1.858, 14.865], [10.318, 9.927, 13.891], [0.95, 1.441, 12.552], [0.487, 9.328, 11.451], [3.107, 8.566, 13.235], [0.461, 9.756, 5.415], [6.168, 8.245, 12.864], [0.999, 1.764, 8.678], [4.235, 5.447, 10.988], [2.16, 6.698, 7.505], [0.952, 7.35, 9.772], [6.618, 1.094, 11.084], [4.944, 6.432, 7.042], [1.363, 0.512, 6.024], [7.657, 2.55, 9.279], [6.951, 7.398, 14.017], [7.773, 0.113, 8.269], [3.781, 1.288, 9.727], [8.379, 9.39, 6.099], [4.95, 5.004, 13.458], [7.14, 9.61, 7.156], [4.124, 10.233, 6.905], [3.674, 7.267, 7.677], [7.025, 9.6, 12.682], [10.28, 2.947, 6.505], [1.101, 7.808, 11.317], [0.001, 0.049, 12.427], [7.514, 0.588, 12.317], [0.834, 2.658, 13.727], [8.932, 7.207, 18.165], [0.056, 8.493, 7.562], [9.87, 8.713, 6.109], [4.774, 4.292, 11.983], [9.818, 8.086, 15.961], [2.674, 7.95, 11.792], [3.478, 4.139, 16.594], [0.481, 6.702, 12.361], [3.716, 3.117, 12.162], [9.252, 5.818, 6.558], [8.962, 2.128, 7.043], [5.851, 7.506, 11.426], [0.109, 5.486, 13.426], [9.746, 4.379, 5.914], [3.961, 7.389, 9.272], [6.796, 8.162, 7.819], [7.65, 5.815, 6.964], [4.055, 0.388, 8.399], [0.745, 3.134, 7.821], [3.821, 0.579, 11.181], [5.194, 6.603, 24.054], [8.682, 6.128, 21.951], [5.118, 2.169, 20.205], [8.624, 7.291, 20.21], [5.193, 2.719, 25.528], [6.786, 9.798, 21.502], [3.443, 4.015, 25.158], [1.695, 1.932, 19.889], [1.694, 2.72, 25.53], [6.944, 9.266, 25.155], [10.444, 0.236, 23.769], [6.943, 2.766, 23.573], [5.187, 0.881, 21.966], [5.196, 7.972, 25.526], [5.193, 10.412, 25.58], [1.838, 8.888, 21.204], [3.441, 2.765, 23.573], [1.737, 7.408, 19.621], [3.443, 9.266, 25.155], [6.989, 0.764, 15.881], [6.941, 4.016, 25.158], [10.349, 4.73, 21.577], [4.72, 0.025, 17.648], [3.461, 0.741, 19.996], [3.443, 0.238, 23.766], [8.324, 1.866, 18.186], [8.691, 6.602, 24.056], [10.447, 8.016, 23.569], [8.767, 0.892, 21.892], [8.674, 3.598, 21.732], [10.444, 9.263, 25.157], [1.67, 4.781, 22.279], [3.444, 5.488, 23.769], [8.646, 8.913, 21.61], [5.321, 6.107, 21.916], [1.693, 6.602, 24.053], [2.057, 5.686, 18.28], [3.174, 6.411, 20.701], [10.327, 8.572, 19.875], [8.694, 7.971, 25.527], [8.693, 10.412, 25.585], [6.977, 4.663, 21.559], [4.816, 5.504, 18.635], [1.602, 0.919, 21.9], [10.444, 2.763, 23.576], [8.735, 2.094, 20.26], [10.432, 9.951, 21.462], [3.534, 4.724, 21.671], [0.095, 3.166, 20.231], [5.194, 1.352, 24.055], [3.444, 8.015, 23.571], [1.693, 5.161, 25.581], [5.193, 5.162, 25.582], [5.173, 7.092, 20.077], [1.693, 1.352, 24.057], [8.695, 2.721, 25.53], [5.246, 3.599, 21.666], [7.072, 5.837, 19.902], [8.69, 5.161, 25.584], [6.942, 5.488, 23.768], [3.189, 3.282, 20.258], [6.947, 8.016, 23.57], [1.693, 7.97, 25.524], [6.946, 0.24, 23.768], [1.694, 10.411, 25.583], [3.404, 10.102, 21.629], [10.442, 4.016, 25.16], [5.807, 8.448, 16.489], [4.945, 8.843, 21.414], [6.838, 8.349, 19.979], [8.695, 1.353, 24.059], [10.441, 5.488, 23.77], [4.699, 8.65, 13.426], [4.833, 1.568, 14.563], [2.714, 10.095, 16.131], [0.805, 5.659, 14.932], [3.052, 5.4, 14.746], [7.007, 3.255, 19.98], [0.115, 6.12, 20.168], [10.156, 2.53, 14.77], [0.119, 0.063, 16.646], [10.373, 0.601, 19.763], [1.265, 8.134, 17.703], [7.105, 5.118, 14.234], [2.485, 10.033, 13.498], [7.1, 4.129, 17.79], [0.015, 6.019, 17.072], [3.707, 6.61, 16.468], [2.294, 2.445, 14.486], [2.443, 7.709, 14.445], [6.786, 0.646, 19.99], [5.398, 2.393, 18.153], [7.307, 5.898, 16.289], [3.42, 1.34, 13.032], [1.004, 9.27, 15.297], [7.617, 7.827, 16.176], [6.669, 0.47, 17.812], [9.954, 9.208, 17.939], [6.688, 3.327, 15.52], [9.047, 5.298, 13.511], [3.915, 8.739, 17.025], [10.129, 2.258, 16.894], [3.542, 1.754, 16.7], [1.691, 2.085, 17.921], [3.721, 8.131, 18.959]]}, "structure_after_r2SCAN": {"cell_angstrom": [10.5, 10.5, 31.0], "elements": "O O O O O O Si O O O O O Si Si O O Si O O Si O O Si Si O O O Si O Si Si O O O O O Si O O O Si O O Si Si Si O Si Si Si Si Si O O Si Si O O O O O Si O O Si O O O O O O O Hf O Hf Hf O Hf Hf Hf O Hf O O O O O O O Hf Hf O Hf Hf O O O O Hf O O O Hf O O O O Hf O O O O O Hf O O O Hf Hf Hf O Hf O O O Hf Hf O O O O O O O O O O Hf Hf O O O Hf O O O O O Dy O O O O O O Dy O Dy Dy O O O O O O Zr Zr Zr Zr Zr O O Zr Dy Dy O O", "tags": "110111010000111101000011111101010110011010100010111110011111100110000001211121212222122121212111212211212112111221112111122221221122122221211122111111111111111111111111111111111", "positions_angstrom": [[0.471, 3.81, 12.608], [8.867, 0.325, 11.784], [5.738, 10.232, 6.528], [6.964, 1.412, 13.331], [6.174, 3.552, 11.464], [4.903, 2.435, 9.592], [6.43, 6.566, 7.756], [7.746, 8.958, 17.381], [1.25, 0.537, 7.641], [0.655, 1.933, 5.521], [3.642, 8.702, 6.966], [6.142, 5.999, 9.278], [3.235, 4.768, 17.38], [4.953, 6.531, 10.241], [10.044, 1.361, 9.335], [9.068, 3.745, 17.164], [0.728, 7.141, 8.157], [2.262, 1.952, 9.626], [9.621, 7.134, 5.61], [8.644, 1.46, 8.495], [10.139, 5.967, 7.914], [3.02, 0.403, 5.848], [6.369, 2.386, 10.286], [6.094, 1.456, 14.698], [10.101, 9.655, 13.761], [0.747, 1.163, 12.391], [0.374, 9.114, 11.352], [2.992, 8.328, 13.288], [0.461, 9.756, 5.415], [6.022, 7.992, 12.884], [0.999, 1.764, 8.678], [4.164, 5.232, 10.794], [2.16, 6.698, 7.505], [0.958, 7.219, 9.752], [6.509, 0.898, 10.91], [4.944, 6.432, 7.042], [1.363, 0.512, 6.024], [7.648, 2.524, 9.301], [6.826, 7.082, 13.952], [7.773, 0.113, 8.269], [3.752, 1.282, 9.696], [8.379, 9.39, 6.099], [4.818, 4.863, 13.33], [7.14, 9.61, 7.156], [4.124, 10.233, 6.905], [3.674, 7.267, 7.677], [6.844, 9.348, 12.588], [10.28, 2.947, 6.505], [1.013, 7.608, 11.302], [-0.208, -0.219, 12.31], [7.309, 0.322, 12.181], [0.484, 2.428, 13.487], [8.655, 6.675, 17.896], [0.056, 8.493, 7.562], [9.87, 8.713, 6.109], [4.658, 4.135, 11.873], [9.561, 7.58, 15.725], [2.554, 7.677, 11.859], [3.212, 3.449, 16.414], [0.293, 6.5, 12.263], [3.551, 3.021, 12.158], [9.252, 5.818, 6.558], [8.962, 2.128, 7.043], [5.688, 7.287, 11.461], [-0.094, 5.233, 13.243], [9.746, 4.379, 5.914], [3.961, 7.389, 9.272], [6.796, 8.162, 7.819], [7.65, 5.815, 6.964], [4.055, 0.388, 8.399], [0.745, 3.134, 7.821], [3.748, 0.487, 11.1], [4.858, 5.762, 23.762], [8.35, 5.391, 21.658], [4.775, 1.48, 19.973], [8.319, 6.591, 19.934], [4.857, 1.878, 25.236], [6.474, 9.082, 21.204], [3.108, 3.174, 24.866], [1.355, 1.227, 19.616], [1.358, 1.878, 25.238], [6.609, 8.425, 24.863], [10.108, -0.605, 23.477], [6.608, 1.924, 23.281], [4.86, 0.145, 21.669], [4.86, 7.13, 25.234], [4.858, 9.57, 25.288], [1.534, 8.166, 20.957], [3.106, 1.923, 23.281], [1.423, 6.728, 19.354], [3.108, 8.424, 24.863], [6.585, 0.263, 15.627], [6.606, 3.174, 24.866], [10.009, 4.022, 21.251], [4.412, -0.656, 17.432], [3.113, 0.045, 19.701], [3.108, -0.604, 23.474], [8.011, 1.341, 17.921], [8.356, 5.76, 23.764], [10.111, 7.174, 23.277], [8.438, 0.143, 21.613], [8.337, 2.876, 21.47], [10.108, 8.422, 24.865], [1.333, 4.172, 21.933], [3.109, 4.646, 23.476], [8.31, 8.174, 21.364], [5.013, 5.396, 21.597], [1.358, 5.76, 23.761], [1.735, 5.056, 17.992], [2.869, 5.756, 20.418], [10.032, 7.848, 19.687], [8.358, 7.129, 25.234], [8.358, 9.571, 25.293], [6.646, 3.964, 21.259], [4.486, 4.802, 18.43], [1.26, 0.17, 21.62], [10.109, 1.922, 23.284], [8.366, 1.392, 20.001], [10.104, 9.222, 21.221], [3.207, 4.052, 21.344], [-0.25, 2.433, 19.97], [4.859, 0.511, 23.763], [3.109, 7.173, 23.279], [1.358, 4.32, 25.289], [4.858, 4.32, 25.29], [4.848, 6.427, 19.766], [1.358, 0.51, 23.765], [8.359, 1.879, 25.238], [4.899, 2.899, 21.434], [6.812, 5.123, 19.564], [8.354, 4.32, 25.292], [6.606, 4.646, 23.476], [2.845, 2.573, 19.996], [6.612, 7.174, 23.278], [1.358, 7.128, 25.232], [6.61, -0.602, 23.475], [1.359, 9.569, 25.291], [3.08, 9.382, 21.317], [10.107, 3.174, 24.867], [5.512, 7.831, 16.37], [4.623, 8.132, 21.126], [6.531, 7.656, 19.688], [8.36, 0.511, 23.766], [10.106, 4.646, 23.478], [4.58, 8.414, 13.498], [4.476, 1.246, 14.409], [2.347, 9.622, 16.067], [0.724, 5.254, 14.683], [2.876, 4.568, 14.522], [6.644, 2.552, 19.752], [-0.238, 5.405, 19.84], [9.822, 2.184, 14.525], [-0.224, -0.444, 16.514], [10.031, -0.149, 19.47], [0.951, 7.564, 17.498], [6.915, 4.689, 14.096], [2.359, 9.81, 13.394], [6.84, 3.555, 17.584], [-0.258, 5.496, 16.764], [3.45, 5.912, 16.223], [1.956, 2.371, 14.239], [2.332, 7.51, 14.524], [6.508, -0.032, 19.72], [5.072, 1.711, 17.943], [7.043, 5.368, 16.137], [3.089, 1.138, 12.866], [0.661, 8.813, 15.169], [7.362, 7.304, 16.053], [6.32, -0.141, 17.547], [9.678, 8.68, 17.814], [6.366, 2.897, 15.383], [8.854, 5.134, 13.482], [3.561, 8.078, 16.693], [9.822, 1.751, 16.659], [3.265, 1.109, 16.595], [1.351, 1.496, 17.688], [3.4, 7.439, 18.644]]}, "notes_on_the_results": {"known_limit": "Where our DFT code holds a lanthanide's 4f shell in the core, it uses pslibrary's PAW files with an added f projector. That projector was set by agreement with VASP, so a repeat in VASP isn't wholly independent. "}, "run_times": ["melt and quench of 2 cells with the learned potential PET-MAD, 64 runs (177 atoms): 2,281 to 5,021 s each on 4 vCPUs (AMD EPYC, Intel Xeon).", "r²SCAN relaxation in our DFT code, 128 runs (177 atoms): 111 to 1,542 s each on 16 vCPUs (AMD EPYC, Intel Xeon).", "HSE06 single point in our DFT code, 4 runs (177 atoms): 526 to 774 s each on 16 vCPUs (AMD EPYC)."]}